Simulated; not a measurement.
{"formula": "RbNaPbSe2", "space_group": "C2/m", "property": "electric field gradients and quadrupole couplings", "method": {"name": "r²SCAN+rVV10", "program": "dft", "known_error": "In our tests on 74 crystals, 83 quadrupole couplings of various elements lay typically 10% from the measured ones, and within 25% four times in five, though small ones can be far off."}, "notes": ["The gradients are for atoms at rest. Vzz is the tensor's principal value of largest size. A coupling is the size of eQVzz/h, for the isotope's tabulated quadrupole moment Q (Stone, IAEA, INDC(NDS)-0833, 2021). A site's number counts its element's sites in the structure's order.", "Spin–orbit coupling is left out, which can move the gradients at and beside Pb. In our tests it moved some heavy elements' by next to nothing, and Bi's in Bi₂Se₃ by over half.", "We haven't compared a gradient at Pb with measurement, so the known error doesn't cover it.", "The remaining notes are on the crystal's structure and ground state.", "Without spin–orbit coupling, the gap in r²SCAN+rVV10 of a compound of Pb, Bi or Po can be far wider than the real one, as it is in PbTe and Bi₂Te₃.", "With spin–orbit coupling a gap in r²SCAN+rVV10 is usually too narrow, so it needn't be nearer the real one than the gap without."], "caution": "Some of these results are doubtful; see the notes after them.", "values": {"sites": {"Rb": {"Vzz_1e21_V_per_m2": -3.23, "asymmetry": 0.26, "isotope": "87Rb", "quadrupole_coupling_size_MHz": 10.4, "highest_NQR_line_MHz": 5.27}, "Na": {"Vzz_1e21_V_per_m2": 0.34, "asymmetry": 0.86, "Vzz_axis": "at 89° to its shortest bond (to Se)", "isotope": "23Na", "quadrupole_coupling_size_MHz": 0.86, "highest_NQR_line_MHz": 0.48}, "Pb": {"Vzz_1e21_V_per_m2": -11.3, "asymmetry": 0.67}, "Se1": {"Vzz_1e21_V_per_m2": -13.0, "asymmetry": 0.82}, "Se2": {"Vzz_1e21_V_per_m2": 15.1, "asymmetry": 0.54}}}, "structure": {"cell": {"a": 15.751, "b": 4.73, "c": 9.62, "beta": 92.64}, "sites": [["Rb", "4i", 0.1793, 0, 0.1793], ["Na", "4i", 0.1909, 0, 0.563], ["Pb", "4i", 0.4461, 0, 0.2847], ["Se", "4i", 0.1442, 0, 0.8348], ["Se", "4i", 0.3728, 0, 0.5493]], "relaxed_in": "r²SCAN+rVV10", "starting_structure": "a calculated one from the Alexandria database"}, "ground_state": {"method": "r²SCAN+rVV10", "program": "dft", "energy_above_hull_meV_per_atom": 87, "magnetic_order": "none"}, "notes_on_the_results": {"notes": ["Where the asymmetry is near 1, Vzz's sign and axis say little."]}, "run_times": {"this_property": ["r²SCAN+rVV10 single point with electric field gradients (10 atoms, 108 k-points): 10 s on 16 vCPUs (Intel Xeon)."]}}